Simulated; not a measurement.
{"formula": "BaSrMnO4", "space_group": "I4mm", "property": "piezoelectric response", "method": {"name": "r²SCAN+U (U = 1.7 eV on Mn), from the Berry phases and stresses of strained cells, the Born charges and the vibrations at Γ, at 0 K, with those charges from Berry phases, and with the electronic permittivity in HSE06, in its magnetic order and averaged over that order's domains", "program": "dft", "known_error": "In our tests of r²SCAN on three crystals like wurtzite, d₃₃ was 2 to 20% from the measured one, and a soft crystal's coefficients, or those whose electrons' and atoms' parts largely cancel, can be much further off; none of those tests was on a magnet."}, "notes": ["Perturbation theory here doesn't take r²SCAN with spin, so the electronic permittivity, on which k² and g rest in part, is HSE06's. In our tests HSE06's electronic permittivity was 5% below the measured one in MnO, and 7 to 25% below PBEsol+U's in four oxides.", "The coefficients are the independent ones of one structural domain, in Voigt's notation, with x along a and y in the plane of a and b. e is for a held strain, and d for a free crystal. Both change sign in the inverted crystal.", "The remaining notes are on the crystal's structure and ground state.", "In our tests on oxides, the gap in r²SCAN with a U missed measured ones by 0.5 eV on average, and was about as often too wide as too narrow.", "r²SCAN+U can choose the wrong magnetic order, or give one to a crystal that really has none."], "values": {"largest_longitudinal_e_C_per_m2": 0.93, "largest_longitudinal_d_pC_per_N": 5.8, "largest_shear_d_pC_per_N": 5.0, "size_of_hydrostatic_d_pC_per_N": 4.0, "largest_longitudinal_g_mV_m_per_N": 40.4, "largest_thickness_coupling_k2_percent": 3.4, "largest_shear_thickness_coupling_k2_percent": 0.8, "largest_clamped_film_e31f_C_per_m2": 0.26, "largest_harvesting_figure_GPa": 0.39, "e_C_per_m2": {"e15": -0.02, "e31": -0.1, "e33": -0.93}, "d_pC_per_N": {"d15": -0.4, "d31": 0.9, "d33": -5.8}, "elastic_constants_GPa": {"C11": 232, "C12": 81.8, "C13": 66.0, "C33": 182, "C44": 51.5, "C66": 99.7}}, "structure": {"cell": {"a": 3.863, "c": 12.923}, "sites": [["Ba", "2a", 0, 0, 0], ["Sr", "2a", 0, 0, 0.2868], ["Mn", "2a", 0, 0, 0.6491], ["O", "2a", 0, 0, 0.4978], ["O", "2a", 0, 0, 0.7974], ["O", "4b", 0, 0.5, 0.1526]], "relaxed_in": "r²SCAN+U (U = 1.7 eV on Mn)", "starting_structure": "a calculated one from the Alexandria database"}, "ground_state": {"method": "r²SCAN+U", "program": "dft", "energy_above_hull_meV_per_atom": 42, "magnetic_order": "antiferromagnetic"}, "notes_on_the_results": {"notes": ["The longitudinal e is largest in size along c, at −0.93 C/m². Of that, +0.07 comes from the electrons with the atoms held, and −1.00 from the atoms' shifts, to which the vibration at 386 cm⁻¹ (62% O and 37% Mn, by kinetic energy) gives −0.55.", "A plate's most nearly longitudinal thickness vibration has a coupling k² of up to 3.4%, with the plate's normal along c. Along it, the static permittivity with the cell held is 15.5, and the stiffness against stretching is 182 GPa. A shear thickness vibration's k² is up to 0.8%, with the normal along (x, y, z) = (0.40, 0.40, 0.83). Its motion is along (x, y, z) = (−0.56, −0.56, 0.61), with an e of 0.35 C/m² in size and a stiffness at zero field of 72.4 GPa. The static permittivity along that normal is 23.8.", "In a film that its substrate holds in the plane, the transverse coefficient e₃₁,f, which is the charge on its faces for a stretch in the plane, is up to 0.26 C/m² in size, with the film's normal along any direction 60° from c. With that normal, e₃₁,f is −0.26 C/m² for a stretch along (x, y, z) = (−0.51, 0.00, 0.86) if the normal lies between x and z, against +0.02 for one across that. Of the −0.26, +0.14 comes from the electrons with the atoms held, and −0.40 from the atoms' shifts, to which the vibration at 230 cm⁻¹ (61% O and 38% Mn, by kinetic energy) gives −0.60. The harvesting figure e₃₁,f²/ε is up to 0.39 GPa, with the normal along c, where e₃₁,f is 0.23 C/m² in size and the film's relative permittivity is 16.1.", "In size, the largest longitudinal d is 5.8 pC/N, along c. The largest voltage coefficient g of a plate with electrodes on its faces, which is d over the free crystal's permittivity, both along its normal, is 40.4 mV m/N, along c. The largest shear coefficient of any cut is 5.0 pC/N in size, with the field along any direction 36° from c, and the shear in a plane that contains the field. The hydrostatic coefficient, which is the polarisation that an equal pressure on all sides gives, is 4.0 pC/N in size. For a field along the polar axis, in whichever sense gives the larger result, the least of the three principal strain coefficients is −0.9 pC/N.", "For comparison, the crystal was relaxed again and calculated wholly in PBEsol, with a U of 3.9 eV on Mn. Its volume there is 1.9% smaller. Its gap on the k-mesh is then 0.60 eV. That gives a largest longitudinal e of 0.87 C/m² and d of 5.1 pC/N. That relaxation, and any run in PBEsol with phonons or Berry phases, count in this record's times, but not in its values."]}, "run_times": {"this_property": ["r²SCAN+U finite-difference Γ-point phonons with their ground state (14 atoms, 120 k-points, spin-polarised): 3.5 min on 16 vCPUs (Intel Xeon).", "r²SCAN+U single point with Berry-phase polarisation, 26 runs (14 atoms, spin-polarised): from 17 s to 79 s (both of those: 7×7×7 k-mesh) on 16 vCPUs, summing to 18 min.", "HSE06 single point (14 atoms, 48 k-points, spin-polarised): 53 s on 16 vCPUs (Intel Xeon).", "HSE06 DFPT permittivity and Born charges with their ground state (14 atoms, 48 k-points, further k-points of its own for the field's response, spin-polarised): 8.9 min on 32 vCPUs (Intel Xeon).", "PBEsol+U single point, 3 runs (14 atoms, spin-polarised): from 20 s (75 k-points) to 56 s (256 k-points) on 4 vCPUs (Intel Xeon), summing to 1.9 min.", "PBEsol+U relaxation (14 atoms, 120 k-points, spin-polarised, 6 steps): 16 s on 16 vCPUs (Intel Xeon).", "PBEsol+U single point with band energies (14 atoms, 200 k-points, bands at 133 k-points, spin-polarised): 50 s on 16 vCPUs (Intel Xeon).", "PBEsol+U single point with band energies (14 atoms, 200 k-points, bands at 8 k-points, spin-polarised): 36 s on 4 vCPUs (Intel Xeon).", "PBEsol+U DFPT Γ-point phonons, permittivity and Born charges with their ground state (14 atoms, 200 k-points, 540-point k-mesh for the density and further k-points of its own for the field's response, spin-polarised): 4.7 min on 16 vCPUs (Intel Xeon).", "PBEsol+U single point with Berry-phase polarisation, 7 runs (14 atoms, 9×9×9 k-mesh, spin-polarised): 17 to 38 s each on 16 vCPUs (Intel Xeon), summing to 3.4 min.", "Together these used 13 vCPU-hours."]}}